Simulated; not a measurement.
{"formula": "La3AgSiSe7", "space_group": "P6_3", "property": "point defect", "of": {"defect": "Se vacancy", "site": ["Se", "6c", 0.1125, 0.5884, 0.7249]}, "method": {"name": "HSE06 supercell at one k-point, with the atoms held where r²SCAN left them after a search in PBEsol, and corrected for its size", "program": "VASP 6.6.1, with our DFT code for the band gap and the permittivities, and pydefect 0.10.1 for the correction", "known_error": "Seven anion vacancies' levels were 0.5 eV from measured ones on average."}, "notes": ["Only the nearest neighbours are listed, so longer bonds may be left out.", "The remaining notes are on the crystal's structure and ground state.", "r²SCAN puts Cu's and Ag's filled d levels too high, so such a compound's gap is typically 0.6 to 1.1 eV too narrow, and can close."], "caution": "Some of these results are doubtful; see the notes after them.", "values": {"host_band_gap_eV": 2.36, "stable_charges": [2, 0], "further_charges_may_be_stable": true, "transition_levels": [{"charges": "+2/0", "above_valence_band_eV": 1.21, "below_conduction_band_eV": 1.15}]}, "structure": {"cell": {"a": 10.9, "c": 6.103}, "sites": [["Ag", "2a", 0, 0, 0], ["La", "6c", 0.1247, 0.3578, 0.4606], ["Si", "2b", "1/3", "2/3", 0.8696], ["Se", "2b", "1/3", "2/3", 0.2381], ["Se", "6c", 0.0916, 0.266, 0.9745], ["Se", "6c", 0.1125, 0.5884, 0.7249]], "relaxed_in": "r²SCAN", "starting_structure": "a measured one from the Crystallography Open Database"}, "ground_state": {"method": "r²SCAN", "program": "our DFT code", "energy_above_hull_meV_per_atom": 0, "magnetic_order": "none"}, "notes_on_the_results": {"notes": ["Charges from +2 to 0 were calculated, in a supercell of 48 atoms whose images lie 10.9 Å apart. There, at one mean-value k-point, away from Γ, VASP relaxed eight defect structures with PBEsol, and then, with r²SCAN, the best at each charge that the defect held. A relaxation stops, often at its first step in the second functional, once it is predicted to gain under 4 meV more in the first or 8 meV in the second, and that gain is counted. One that runs out of steps may have up to 50 meV left. The size correction (after Kumagai and Oba) uses a static permittivity of 15.5 to 16.1 by axis. Of three sites it is on the one that is lowest at a charge of +2, by 0.61 and 0.65 eV in PBEsol. Its other charges were started only there, and on another site its levels may differ.", "VASP then ran HSE06 on three of the defect's structures and on the perfect cell, with the atoms held. Those are the states that were stable in r²SCAN or might become so, and the hybrid hasn't tested any other charge. The valence-band top is the perfect cell's highest level, moved by r²SCAN's step from its k-point to the true top, and the gap of 2.4 eV is HSE06's by our DFT code.", "As the Fermi level rises through the gap, the defect's charge goes from +2 to 0. (+2/0) lies 1.21 eV above the valence-band top and 1.15 eV below the conduction-band bottom. It takes more than one electron at once (negative U), and there the charge +1 lies 0.31 eV higher. No negative state was found to be stable in the gap.", "Counting from the valence-band top, the study from r²SCAN's energies, in the same gap, has (+2/0) at 1.11 eV.", "At a charge of +2, one Si atom nearby moves 1.2 Å away from the site, and then has 4 Se at 2.22 to 2.43 Å. At a charge of 0, its nearest Si (at first 2.29 Å away) moves about 0.3 Å inwards.", "Much of the conduction-band bottom lies on La, whose 4f levels r²SCAN misplaces, so the defect's levels are less sure than usual. No run was made at a negative charge, since the search stops where PBEsol shows no level of the defect's own for more electrons, so such a state isn't ruled out.", "The remaining notes are on the crystal's structure and ground state.", "Its volume ends 8% larger than in the measured structure from which it began, which is beyond the usual error."]}, "run_times": {"this_property": ["Our DFT code, r²SCAN single point (24 atoms, 36 k-points): 45 s on 4 vCPUs (Intel Xeon).", "Our DFT code, HSE06 single point with band energies (24 atoms, 36 k-points, bands at 2 k-points): 6.8 min on 32 vCPUs (Intel Xeon).", "Our DFT code, r²SCAN single point with band energies (24 atoms, 45 k-points, bands at 4 k-points): 52 s on 4 vCPUs (Intel Xeon).", "Our DFT code, r²SCAN DFPT Γ-point phonons, permittivity and Born charges with their ground state (24 atoms, 45 k-points, further k-points of its own for the field's response): 3.1 min on 16 vCPUs (AMD EPYC).", "pydefect, finite-size charge corrections, 10 runs: 2 to 3 s each on 4 vCPUs (AMD EPYC), summing to 26 s.", "Its runs, timed or not, include those on the perfect crystal, and the semilocal search for the defect's structures."]}}